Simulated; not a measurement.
{"formula": "CrSnTaO6", "space_group": "P-31c", "property": "relaxed structure and formation energy", "method": {"name": "r²SCAN+U (U = 1 eV on Cr)", "program": "dft", "known_error": "On oxides and halides with a U in our tests, it missed measured formation enthalpies by 0.03 eV per atom and volumes by 1% on average. Its competing phases and elements may have used any of our builds. Put on one zero, their energies agreed within 0.13 meV per atom in nine of ten, but about one magnetic run in fifty ended in another state."}, "notes": ["A learned potential took the relaxation's first steps, and DFT finished it. No distortion of lower symmetry was looked for, except any that an order of spins or orbitals brings, so the crystal may be unstable against one.", "The values with spin–orbit coupling rest on a further run, with no atom moved and the spins started along c. All the others leave it out.", "The hull is built from a list of measured and predicted phases of these elements, in the same method. Most of those were relaxed by a learned potential and then loosely by DFT, which in a few left the potential's cell as it was.", "The energies of the metals with a U, and of O₂, F₂ and Cl₂, each have a shift that is fitted to measured formation enthalpies.", "Our list of phases has no other structure of this formula, so none was compared.", "Its gap is called direct or indirect in the zone of the magnetic cell, which is twice as large as the crystal's primitive cell and folds its bands.", "In our tests on oxides, the gap in r²SCAN with a U missed measured ones by 0.5 eV on average, and was about as often too wide as too narrow.", "r²SCAN+U can choose the wrong magnetic order, or give one to a crystal that really has none."], "structure": {"cell": {"a": 5.161, "c": 8.7}, "sites": [["Cr", "2b", 0, 0, 0], ["Sn", "2c", "1/3", "2/3", 0.25], ["Ta", "2d", "2/3", "1/3", 0.25], ["O", "12i", 0.0121, 0.3386, 0.6266]], "relaxed_in": "r²SCAN+U (U = 1 eV on Cr)", "before_relaxation": {"source": "a calculated one from the Alexandria database", "space_group": "P-31c", "cell": {"a": 5.226, "c": 8.854}, "sites": [["Cr", "2b", 0, 0, 0], ["Sn", "2c", "1/3", "2/3", 0.25], ["Ta", "2d", "2/3", "1/3", 0.25], ["O", "12i", 0.0135, 0.3407, 0.6271]]}}, "values": {"formation_energy_eV_per_atom": -2.396, "energy_above_hull_meV_per_atom": 177, "band_gap_eV": 2.75, "gap_is_direct": false, "least_direct_gap_eV": 2.84, "density_g_per_cm3": 7.41, "volume_Å3_per_atom": 11.15, "magnetic_order": "antiferromagnetic", "kind_of_order_is_decided_in_this_method": true, "net_moment_μB_per_formula_unit": 0.0, "formation_energy_with_spin_orbit_eV_per_atom": -2.392, "band_gap_with_spin_orbit_eV": 2.73, "dimensions_of_bonding": 3, "is_polar": false, "nearest_neighbours_Å": {"Ta–O": 1.99, "Cr–O": 2.04, "Sn–O": 2.07}, "neighbours": {"Cr": "6 O at 2.04 Å [CrO₆ octahedron, angles 86 to 94°]", "Sn": "6 O at 2.07 Å [SnO₆ octahedron, angles 84 to 96°]", "Ta": "6 O at 1.99 Å [TaO₆ octahedron, angles 85 to 94°]", "O": "1 Ta at 1.99 Å, 1 Cr at 2.04 Å and 1 Sn at 2.07 Å"}, "shortest_distances_of_other_pairs_Å": {"Sn–Ta": 2.98, "Cr–Sn": 3.69, "Cr–Ta": 3.69}, "lowest_mixture_of_other_formulas": [{"formula": "CrTaO4", "space_group": "I4_1md", "share_of_atoms": 0.667, "formation_energy_eV_per_atom": -2.875, "structure_is_from": "the Materials Project"}, {"formula": "SnO2", "space_group": "P4_2/mnm", "share_of_atoms": 0.333, "formation_energy_eV_per_atom": -1.968, "structure_is_from": "the Materials Project"}], "energy_above_that_mixture_meV_per_atom": 177}, "notes_on_the_results": {"notes": ["Through its 6 O, Cr shares corners with 6 Sn and 6 Ta. Through its 6 O, Sn shares edges with 3 Ta, and corners with 6 Cr. Through its 6 O, Ta shares edges with 3 Sn, and corners with 6 Cr.", "The formation energy is relative to Cr's fitted energy, grey Sn, bcc Ta and O₂'s fitted energy.", "Occupations of the d shells' natural orbitals, out of 1 for each spin, with U = 1 eV on Cr: Cr, majority 0.98 × 3, 0.28 × 2 and minority 0.22 × 2, 0.08, 0.07 × 2."]}, "run_times": {"relaxation_and_ground_state": ["The learned potential PET-OMat, first guess at the structure, which DFT may not use (18 atoms): 8 s on 4 vCPUs (AMD EPYC).", "r²SCAN+U single point, 6 runs (18 atoms): from 10 s (48 k-points, spin-polarised) to 18 s (100 k-points, spin-polarised, light settings) on 4 vCPUs (AMD EPYC), summing to 73 s.", "r²SCAN+U single point, 8 runs (spin-polarised): from 11 s (36 atoms, 24 k-points, light settings) to 55 s (36 atoms, 160 k-points) on 16 vCPUs (AMD EPYC), summing to 3.0 min.", "r²SCAN+U relaxation (18 atoms, 48 k-points, spin-polarised, 6 steps): 10 s on 16 vCPUs (AMD EPYC).", "r²SCAN+U single point with band energies, 3 runs (36 atoms, spin-polarised): from 18 s (16 k-points, bands at 13 k-points) to 74 s (160 k-points, bands at 47 k-points) on 16 vCPUs (AMD EPYC), summing to 2.3 min.", "r²SCAN+U+SOC single point with band energies (36 atoms, 16 k-points, bands at 13 k-points): 53 s on 16 vCPUs (AMD EPYC).", "Together these used 1.8 vCPU-hours."]}}